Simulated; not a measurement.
{"material": "amorphous In₀.₆Sc₀.₄O₁.₅ on GaN", "family": "amorphous insulators on GaN and silicon carbide", "design": {"channel": "GaN", "host": "In", "guest": "Sc", "share": 0.4, "nitrogen": 0}, "what": "one periodic stack of amorphous In₀.₆Sc₀.₄O₁.₅ and GaN(0001), with two interfaces", "formula": "Ga120In29Sc19H18N120O81", "method": "Quenched from the melt with the learned potential PET-MAD, and partly relaxed in r²SCAN with the channel's inner planes held. The barriers use this stack's line-up, HSE06 edges for the channel, and dielectric-dependent PBE0 edges for the vibrating glass. The channel is two mirrored halves, whose backs are capped with hydrogen and face each other across a gap.", "check_against_measurements": {"summary": "Barriers for holes were compared with 18 photoemission values from three groups, mostly of simple oxides on GaN. A change of insulator within one group's values was 0.63 eV off, against 1.03 eV for predicting no change, but among the metal oxides alone it was hardly better than predicting no change. Barriers for electrons failed the same check (1.6 eV off, no better than no change), and oxynitrides, the interface's own dipole and the other properties are unchecked.", "properties": {"barrier for holes": {"bar": "missed, with an error in a change of 0.63 eV, where 0.5 was allowed and predicting no change gives 1.03", "least_change_taken_as_resolved": "0.65 eV"}}, "failed": {"barrier for electrons": "an error in a change of 1.63 eV, against a bar of 0.50 and 1.60 for predicting no change"}}, "known_limit": "Against 12 measured cases on GaN and SiC, ten of this method's conduction edges were within about 0.8 eV, as often high as low. MgO's was about 3 eV too low, and that of an oxide of Al and Ti 1.5 eV too high. So a change in the barrier for electrons between insulators was no better than predicting none.", "caveats": ["By our own rule, a cell is partly crystallised if its cations' strongest Bragg peak is over half a perfect crystal's. Glassy ones have 0.15 to 0.4 of it, and some lie between.", "The hybrid's gaps of these glasses can miss those of real films by about 2 eV either way. Silica's is 9.9 eV against a measured 8.9 (Afanas'ev and Stesmans, 2000), and MgO's barriers on GaN are 2.3 eV for holes and 0.1 for electrons, against a measured 1.2 and 2.8 (Supardan and colleagues, 2019)."], "quench_ps": 13.8, "partly_crystallised": false, "strongest_bragg_peak_of_the_cations": 0.291, "barriers_ev": {"electrons": -0.387, "holes": 0.857}, "r2scan_gap_at_one_k_point_ev": 2.066, "largest_force_left_ev_angstrom": 0.103, "structure_from_learned_potential": {"lattice_angstrom": [[9.567, 5.524, 0.0], [-9.567, 5.524, 0.0], [0.0, 0.0, 47.476]], "sites_fractional": [["Ga", 0.9992, 0.4962, 0.5913], ["Ga", 0.1686, 0.8356, 0.5919], ["Ga", 0.0015, 0.0002, 0.5919], ["Ga", 0.1667, 0.3298, 0.592], ["Ga", 0.3338, 0.6667, 0.5834], ["Ga", 0.3343, 0.1681, 0.5915], ["Ga", 0.5037, 0.502, 0.5942], ["Ga", 0.6685, 0.8319, 0.5917], ["Ga", 0.4987, 0.9986, 0.5902], ["Ga", 0.6679, 0.331, 0.5913], ["Ga", 0.8336, 0.6647, 0.5904], ["Ga", 0.8313, 0.1628, 0.5901], ["N", 0.1653, 0.6656, 0.5777], ["N", 0.3332, 0.0011, 0.5774], ["N", 0.1673, 0.1662, 0.5775], ["N", 0.3344, 0.4982, 0.5785], ["N", 0.5012, 0.8329, 0.5764], ["N", 0.5025, 0.3361, 0.5785], ["N", 0.6663, 0.6642, 0.5776], ["N", 0.8341, 0.9977, 0.5777], ["N", 0.6658, 0.1646, 0.5771], ["N", 0.8343, 0.4972, 0.5774], ["N", 0.0014, 0.8332, 0.5778], ["N", 0.001, 0.331, 0.5775], ["Ga", 0.1644, 0.6667, 0.5357], ["Ga", 0.3331, 0.0004, 0.5365], ["Ga", 0.1665, 0.1661, 0.5366], ["Ga", 0.3338, 0.4974, 0.5361], ["Ga", 0.5023, 0.8352, 0.5353], ["Ga", 0.5005, 0.3339, 0.5371], ["Ga", 0.6662, 0.6659, 0.5368], ["Ga", 0.8339, 0.9996, 0.5366], ["Ga", 0.6668, 0.167, 0.5362], ["Ga", 0.833, 0.4994, 0.5365], ["Ga", 0.0001, 0.8337, 0.5368], ["Ga", 0.0003, 0.333, 0.5366], ["N", 0.0, 0.5, 0.5228], ["N", 0.1667, 0.8333, 0.5228], ["N", 0.0, 0.0, 0.5228], ["N", 0.1667, 0.3333, 0.5228], ["N", 0.3333, 0.6667, 0.5228], ["N", 0.3333, 0.1667, 0.5228], ["N", 0.5, 0.5, 0.5228], ["N", 0.6667, 0.8333, 0.5228], ["N", 0.5, 0.0, 0.5228], ["N", 0.6667, 0.3333, 0.5228], ["N", 0.8333, 0.6667, 0.5228], ["N", 0.8333, 0.1667, 0.5228], ["Ga", 0.0, 0.5, 0.4816], ["Ga", 0.1667, 0.8333, 0.4816], ["Ga", 0.0, 0.0, 0.4816], ["Ga", 0.1667, 0.3333, 0.4816], ["Ga", 0.3333, 0.6667, 0.4816], ["Ga", 0.3333, 0.1667, 0.4816], ["Ga", 0.5, 0.5, 0.4816], ["Ga", 0.6667, 0.8333, 0.4816], ["Ga", 0.5, 0.0, 0.4816], ["Ga", 0.6667, 0.3333, 0.4816], ["Ga", 0.8333, 0.6667, 0.4816], ["Ga", 0.8333, 0.1667, 0.4816], ["N", 0.1667, 0.6667, 0.4681], ["N", 0.3333, 1.0, 0.4681], ["N", 0.1667, 0.1667, 0.4681], ["N", 0.3333, 0.5, 0.4681], ["N", 0.5, 0.8333, 0.4681], ["N", 0.5, 0.3333, 0.4681], ["N", 0.6667, 0.6667, 0.4681], ["N", 0.8333, 1.0, 0.4681], ["N", 0.6667, 0.1667, 0.4681], ["N", 0.8333, 0.5, 0.4681], ["N", 0.0, 0.8333, 0.4681], ["N", 1.0, 0.3333, 0.4681], ["Ga", 0.1667, 0.6667, 0.4269], ["Ga", 0.3333, 1.0, 0.4269], ["Ga", 0.1667, 0.1667, 0.4269], ["Ga", 0.3333, 0.5, 0.4269], ["Ga", 0.5, 0.8333, 0.4269], ["Ga", 0.5, 0.3333, 0.4269], ["Ga", 0.6667, 0.6667, 0.4269], ["Ga", 0.8333, 1.0, 0.4269], ["Ga", 0.6667, 0.1667, 0.4269], ["Ga", 0.8333, 0.5, 0.4269], ["Ga", 0.0, 0.8333, 0.4269], ["Ga", 1.0, 0.3333, 0.4269], ["N", 0.0, 0.5, 0.4134], ["N", 0.1667, 0.8333, 0.4134], ["N", 0.0, 0.0, 0.4134], ["N", 0.1667, 0.3333, 0.4134], ["N", 0.3333, 0.6667, 0.4134], ["N", 0.3333, 0.1667, 0.4134], ["N", 0.5, 0.5, 0.4134], ["N", 0.6667, 0.8333, 0.4134], ["N", 0.5, 0.0, 0.4134], ["N", 0.6667, 0.3333, 0.4134], ["N", 0.8333, 0.6667, 0.4134], ["N", 0.8333, 0.1667, 0.4134], ["Ga", 0.0, 0.5, 0.3722], ["Ga", 0.1667, 0.8333, 0.3722], ["Ga", 0.0, 0.0, 0.3722], ["Ga", 0.1667, 0.3333, 0.3722], ["Ga", 0.3333, 0.6667, 0.3722], ["Ga", 0.3333, 0.1667, 0.3722], ["Ga", 0.5, 0.5, 0.3722], ["Ga", 0.6667, 0.8333, 0.3722], ["Ga", 0.5, 0.0, 0.3722], ["Ga", 0.6667, 0.3333, 0.3722], ["Ga", 0.8333, 0.6667, 0.3722], ["Ga", 0.8333, 0.1667, 0.3722], ["N", 0.1667, 0.6667, 0.3587], ["N", 0.3333, 1.0, 0.3587], ["N", 0.1667, 0.1667, 0.3587], ["N", 0.3333, 0.5, 0.3587], ["N", 0.5, 0.8333, 0.3587], ["N", 0.5, 0.3333, 0.3587], ["N", 0.6667, 0.6667, 0.3587], ["N", 0.8333, 1.0, 0.3587], ["N", 0.6667, 0.1667, 0.3587], ["N", 0.8333, 0.5, 0.3587], ["N", 0.0, 0.8333, 0.3587], ["N", 1.0, 0.3333, 0.3587], ["H", 0.3333, 1.0, 0.3372], ["H", 0.1667, 0.1667, 0.3372], ["H", 0.3333, 0.5, 0.3372], ["H", 0.5, 0.8333, 0.3372], ["H", 0.6667, 0.6667, 0.3372], ["H", 0.6667, 0.1667, 0.3372], ["H", 0.8333, 0.5, 0.3372], ["H", 0.0, 0.8333, 0.3372], ["H", 1.0, 0.3333, 0.3372], ["Ga", 0.9948, 0.4953, 0.9999], ["Ga", 0.1627, 0.8296, 0.9997], ["Ga", 0.9971, 0.9964, 0.9998], ["Ga", 0.1632, 0.3309, 0.0012], ["Ga", 0.3299, 0.6628, 0.0002], ["Ga", 0.329, 0.1609, 0.0006], ["Ga", 0.4964, 0.4974, 0.9998], ["Ga", 0.6623, 0.8282, 0.9984], ["Ga", 0.4964, 0.9957, 0.999], ["Ga", 0.6633, 0.3285, 0.9997], ["Ga", 0.8287, 0.6631, 0.9986], ["Ga", 0.8282, 0.1628, 0.0004], ["N", 0.1628, 0.663, 0.0132], ["N", 0.3301, 0.9943, 0.0135], ["N", 0.1632, 0.1631, 0.0138], ["N", 0.3309, 0.4975, 0.0138], ["N", 0.497, 0.8301, 0.0131], ["N", 0.497, 0.3305, 0.0131], ["N", 0.6638, 0.6632, 0.0129], ["N", 0.8287, 0.995, 0.0129], ["N", 0.6617, 0.1621, 0.0134], ["N", 0.8285, 0.4974, 0.013], ["N", 0.9955, 0.8289, 0.0129], ["N", 0.9949, 0.3299, 0.0139], ["Ga", 0.1664, 0.6663, 0.0544], ["Ga", 0.3333, 0.999, 0.0545], ["Ga", 0.1662, 0.1661, 0.0547], ["Ga", 0.3335, 0.5, 0.0548], ["Ga", 0.5001, 0.8332, 0.0542], ["Ga", 0.4999, 0.3333, 0.0543], ["Ga", 0.6666, 0.6665, 0.0541], ["Ga", 0.8325, 0.999, 0.0542], ["Ga", 0.6659, 0.166, 0.0545], ["Ga", 0.8327, 0.4999, 0.0542], ["Ga", 0.9994, 0.8326, 0.0542], ["Ga", 0.9992, 0.3331, 0.0548], ["N", 0.0, 0.5, 0.0682], ["N", 0.1667, 0.8333, 0.0682], ["N", 0.0, 0.0, 0.0682], ["N", 0.1667, 0.3333, 0.0682], ["N", 0.3333, 0.6667, 0.0682], ["N", 0.3333, 0.1667, 0.0682], ["N", 0.5, 0.5, 0.0682], ["N", 0.6667, 0.8333, 0.0682], ["N", 0.5, 0.0, 0.0682], ["N", 0.6667, 0.3333, 0.0682], ["N", 0.8333, 0.6667, 0.0682], ["N", 0.8333, 0.1667, 0.0682], ["Ga", 0.0, 0.5, 0.1094], ["Ga", 0.1667, 0.8333, 0.1094], ["Ga", 0.0, 0.0, 0.1094], ["Ga", 0.1667, 0.3333, 0.1094], ["Ga", 0.3333, 0.6667, 0.1094], ["Ga", 0.3333, 0.1667, 0.1094], ["Ga", 0.5, 0.5, 0.1094], ["Ga", 0.6667, 0.8333, 0.1094], ["Ga", 0.5, 0.0, 0.1094], ["Ga", 0.6667, 0.3333, 0.1094], ["Ga", 0.8333, 0.6667, 0.1094], ["Ga", 0.8333, 0.1667, 0.1094], ["N", 0.1667, 0.6667, 0.1229], ["N", 0.3333, 1.0, 0.1229], ["N", 0.1667, 0.1667, 0.1229], ["N", 0.3333, 0.5, 0.1229], ["N", 0.5, 0.8333, 0.1229], ["N", 0.5, 0.3333, 0.1229], ["N", 0.6667, 0.6667, 0.1229], ["N", 0.8333, 1.0, 0.1229], ["N", 0.6667, 0.1667, 0.1229], ["N", 0.8333, 0.5, 0.1229], ["N", 0.0, 0.8333, 0.1229], ["N", 1.0, 0.3333, 0.1229], ["Ga", 0.1667, 0.6667, 0.1641], ["Ga", 0.3333, 1.0, 0.1641], ["Ga", 0.1667, 0.1667, 0.1641], ["Ga", 0.3333, 0.5, 0.1641], ["Ga", 0.5, 0.8333, 0.1641], ["Ga", 0.5, 0.3333, 0.1641], ["Ga", 0.6667, 0.6667, 0.1641], ["Ga", 0.8333, 1.0, 0.1641], ["Ga", 0.6667, 0.1667, 0.1641], ["Ga", 0.8333, 0.5, 0.1641], ["Ga", 0.0, 0.8333, 0.1641], ["Ga", 1.0, 0.3333, 0.1641], ["N", 0.0, 0.5, 0.1776], ["N", 0.1667, 0.8333, 0.1776], ["N", 0.0, 0.0, 0.1776], ["N", 0.1667, 0.3333, 0.1776], ["N", 0.3333, 0.6667, 0.1776], ["N", 0.3333, 0.1667, 0.1776], ["N", 0.5, 0.5, 0.1776], ["N", 0.6667, 0.8333, 0.1776], ["N", 0.5, 0.0, 0.1776], ["N", 0.6667, 0.3333, 0.1776], ["N", 0.8333, 0.6667, 0.1776], ["N", 0.8333, 0.1667, 0.1776], ["Ga", 0.0, 0.5, 0.2188], ["Ga", 0.1667, 0.8333, 0.2188], ["Ga", 0.0, 0.0, 0.2188], ["Ga", 0.1667, 0.3333, 0.2188], ["Ga", 0.3333, 0.6667, 0.2188], ["Ga", 0.3333, 0.1667, 0.2188], ["Ga", 0.5, 0.5, 0.2188], ["Ga", 0.6667, 0.8333, 0.2188], ["Ga", 0.5, 0.0, 0.2188], ["Ga", 0.6667, 0.3333, 0.2188], ["Ga", 0.8333, 0.6667, 0.2188], ["Ga", 0.8333, 0.1667, 0.2188], ["N", 0.1667, 0.6667, 0.2323], ["N", 0.3333, 1.0, 0.2323], ["N", 0.1667, 0.1667, 0.2323], ["N", 0.3333, 0.5, 0.2323], ["N", 0.5, 0.8333, 0.2323], ["N", 0.5, 0.3333, 0.2323], ["N", 0.6667, 0.6667, 0.2323], ["N", 0.8333, 1.0, 0.2323], ["N", 0.6667, 0.1667, 0.2323], ["N", 0.8333, 0.5, 0.2323], ["N", 0.0, 0.8333, 0.2323], ["N", 1.0, 0.3333, 0.2323], ["H", 0.3333, 1.0, 0.2538], ["H", 0.1667, 0.1667, 0.2538], ["H", 0.3333, 0.5, 0.2538], ["H", 0.5, 0.8333, 0.2538], ["H", 0.6667, 0.6667, 0.2538], ["H", 0.6667, 0.1667, 0.2538], ["H", 0.8333, 0.5, 0.2538], ["H", 0.0, 0.8333, 0.2538], ["H", 1.0, 0.3333, 0.2538], ["O", 0.4347, 0.7624, 0.8579], ["O", 0.0222, 0.771, 0.7455], ["In", 0.4801, 0.8266, 0.7108], ["O", 0.1166, 0.4697, 0.7982], ["In", 0.8271, 0.491, 0.9354], ["In", 0.1456, 0.7885, 0.8797], ["O", 0.4781, 0.2655, 0.8026], ["O", 0.9152, 0.5998, 0.7986], ["O", 0.2831, 0.0855, 0.7458], ["O", 0.6538, 0.9646, 0.683], ["In", 0.8447, 0.9913, 0.6939], ["In", 0.1546, 0.6479, 0.9375], ["O", 0.8272, 0.1633, 0.6292], ["In", 0.6515, 0.6604, 0.931], ["Sc", 0.7123, 0.1203, 0.8268], ["O", 0.6464, 0.4744, 0.9141], ["In", 0.4972, 0.9529, 0.8762], ["Sc", 0.8318, 0.9742, 0.8819], ["O", 0.891, 0.2924, 0.8453], ["In", 0.6215, 0.3109, 0.8822], ["Sc", 0.6755, 0.153, 0.9348], ["Sc", 0.5167, 0.6862, 0.6542], ["Sc", 0.3408, 0.9053, 0.6571], ["O", 0.4629, 0.6424, 0.9122], ["O", 0.4846, 0.491, 0.9603], ["Sc", 0.8363, 0.6715, 0.7692], ["O", 0.3753, 0.6762, 0.7485], ["O", 0.7468, 0.5378, 0.7376], ["O", 0.173, 0.421, 0.7229], ["In", 0.447, 0.8698, 0.7775], ["In", 0.5082, 0.3347, 0.6544], ["O", 0.827, 0.1609, 0.9612], ["O", 0.1358, 0.5967, 0.8602], ["Sc", 0.9949, 0.1677, 0.9439], ["O", 0.4931, 0.9829, 0.6282], ["O", 0.1559, 0.8284, 0.9602], ["O", 0.1544, 0.3193, 0.6308], ["In", 0.7869, 0.9644, 0.7681], ["Sc", 0.5909, 0.7623, 0.836], ["O", 0.4379, 0.4404, 0.752], ["O", 0.8512, 0.8155, 0.6857], ["In", 0.3203, 0.9946, 0.935], ["O", 0.1536, 0.3311, 0.9626], ["In", 0.6581, 0.1216, 0.6555], ["O", 0.8222, 0.6641, 0.9586], ["O", 0.1736, 0.9804, 0.68], ["O", 0.3449, 0.2802, 0.6871], ["O", 0.5035, 0.1617, 0.9145], ["O", 0.1571, 0.3536, 0.8594], ["O", 0.1657, 0.493, 0.91], ["O", 0.8982, 0.0901, 0.7332], ["O", 0.521, 0.0343, 0.8052], ["O", 0.6332, 0.982, 0.9102], ["O", 0.177, 0.8347, 0.6305], ["Sc", 0.0341, 0.2922, 0.8222], ["Sc", 0.5434, 0.6385, 0.7691], ["In", 0.1538, 0.5469, 0.7571], ["O", 0.8698, 0.1247, 0.8005], ["Sc", 0.3971, 0.0901, 0.83], ["O", 0.3326, 0.1499, 0.9623], ["Sc", 0.7144, 0.646, 0.7076], ["O", 0.3164, 0.9385, 0.8588], ["In", 0.488, 0.4106, 0.8299], ["O", 0.4851, 0.1258, 0.6721], ["O", 0.4997, 0.9906, 0.9595], ["O", 0.9955, 0.4763, 0.6301], ["O", 0.556, 0.2321, 0.7278], ["O", 0.0129, 0.0002, 0.6309], ["In", 0.8098, 0.6269, 0.833], ["O", 0.5257, 0.625, 0.6958], ["O", 0.8039, 0.3277, 0.9063], ["In", 0.4772, 0.3173, 0.9387], ["O", 0.2034, 0.0237, 0.8111], ["O", 0.001, 0.6696, 0.9128], ["O", 0.8455, 0.3086, 0.6828], ["O", 0.2246, 0.7672, 0.7831], ["In", 0.3585, 0.4409, 0.7128], ["O", 0.9564, 0.1687, 0.9032], ["Sc", 0.3708, 0.1067, 0.7063], ["O", 0.5867, 0.8072, 0.795], ["Sc", 0.9948, 0.3559, 0.8836], ["O", 0.0167, 0.1873, 0.6802], ["O", 0.3837, 0.7497, 0.6682], ["O", 0.1584, 0.976, 0.9059], ["Sc", 0.3096, 0.5705, 0.8714], ["O", 0.5886, 0.1513, 0.855], ["O", 0.6514, 0.5914, 0.7976], ["In", 0.7586, 0.3815, 0.7169], ["O", 0.6469, 0.8163, 0.629], ["O", 0.6716, 0.3242, 0.6309], ["O", 0.9969, 0.0026, 0.9608], ["O", 0.0226, 0.7624, 0.8437], ["O", 0.3238, 0.6545, 0.9608], ["O", 0.7861, 0.7968, 0.8459], ["In", 0.2038, 0.1872, 0.8806], ["O", 0.5978, 0.9473, 0.7457], ["In", 0.9877, 0.8442, 0.9339], ["Sc", 0.9885, 0.3094, 0.6493], ["Sc", 0.3065, 0.4729, 0.9359], ["O", 0.0166, 0.0658, 0.8585], ["O", 0.988, 0.6623, 0.6791], ["O", 0.6698, 0.4525, 0.8513], ["Sc", 0.9754, 0.2809, 0.7169], ["O", 0.6825, 0.4668, 0.682], ["O", 0.6629, 0.3186, 0.9605], ["O", 0.4938, 0.5053, 0.6334], ["O", 0.3851, 0.2366, 0.8581], ["In", 0.4622, 0.2701, 0.7614], ["O", 0.9289, 0.8857, 0.7852], ["O", 0.694, 0.9718, 0.8529], ["Sc", 0.4936, 0.818, 0.936], ["O", 0.9866, 0.5009, 0.9613], ["O", 0.3208, 0.8222, 0.9131], ["O", 0.8188, 0.8303, 0.9095], ["In", 0.1518, 0.9266, 0.7731], ["O", 0.9459, 0.4208, 0.7385], ["O", 0.3377, 0.1866, 0.6299], ["O", 0.4408, 0.5552, 0.8415], ["O", 0.7119, 0.7519, 0.7454], ["O", 0.3084, 0.3166, 0.9144], ["O", 0.8424, 0.6567, 0.6287], ["In", 0.9947, 0.8256, 0.6517], ["In", 0.8456, 0.499, 0.653], ["In", 0.9978, 0.9325, 0.8274], ["O", 0.3297, 0.8967, 0.7065], ["In", 0.1725, 0.1612, 0.6562], ["O", 0.6361, 0.8044, 0.9601], ["In", 0.1024, 0.64, 0.8187], ["In", 0.112, 0.8027, 0.708]]}, "structure_after_r2scan": {"lattice_angstrom": [[9.567, 5.524, 0.0], [-9.567, 5.524, 0.0], [0.0, 0.0, 47.476]], "sites_fractional": [["Ga", 0.0012, 0.4966, 0.5913], ["Ga", 0.171, 0.8362, 0.5918], ["Ga", 0.0038, 0.0007, 0.5922], ["Ga", 0.1685, 0.3301, 0.5919], ["Ga", 0.3353, 0.6671, 0.5837], ["Ga", 0.3367, 0.1688, 0.5918], ["Ga", 0.5053, 0.5022, 0.5943], ["Ga", 0.6705, 0.8322, 0.5919], ["Ga", 0.5008, 0.9993, 0.5906], ["Ga", 0.6703, 0.332, 0.5915], ["Ga", 0.8357, 0.6651, 0.5908], ["Ga", 0.8332, 0.1632, 0.5903], ["N", 0.1668, 0.6661, 0.5777], ["N", 0.3357, 0.0019, 0.5775], ["N", 0.1695, 0.1665, 0.5776], ["N", 0.3363, 0.4988, 0.5786], ["N", 0.5031, 0.8334, 0.5767], ["N", 0.5046, 0.3366, 0.5786], ["N", 0.6683, 0.6646, 0.5778], ["N", 0.8363, 0.9983, 0.5778], ["N", 0.6679, 0.1654, 0.5773], ["N", 0.8363, 0.4979, 0.5775], ["N", 0.0033, 0.8338, 0.5779], ["N", 0.0027, 0.3312, 0.5775], ["Ga", 0.1646, 0.6668, 0.5358], ["Ga", 0.3335, 0.0008, 0.5366], ["Ga", 0.1668, 0.166, 0.5367], ["Ga", 0.334, 0.4975, 0.5362], ["Ga", 0.5025, 0.8354, 0.5355], ["Ga", 0.5008, 0.334, 0.5372], ["Ga", 0.6666, 0.666, 0.537], ["Ga", 0.8342, 0.9997, 0.5367], ["Ga", 0.667, 0.1671, 0.5364], ["Ga", 0.8332, 0.4996, 0.5365], ["Ga", 0.0002, 0.8338, 0.5368], ["Ga", 0.0004, 0.3329, 0.5366], ["N", 0.0, 0.5, 0.5228], ["N", 0.1667, 0.8333, 0.5228], ["N", 0.0, 0.0, 0.5228], ["N", 0.1667, 0.3333, 0.5228], ["N", 0.3333, 0.6667, 0.5228], ["N", 0.3333, 0.1667, 0.5228], ["N", 0.5, 0.5, 0.5228], ["N", 0.6667, 0.8333, 0.5228], ["N", 0.5, 0.0, 0.5228], ["N", 0.6667, 0.3333, 0.5228], ["N", 0.8333, 0.6667, 0.5228], ["N", 0.8333, 0.1667, 0.5228], ["Ga", 0.0, 0.5, 0.4816], ["Ga", 0.1667, 0.8333, 0.4816], ["Ga", 0.0, 0.0, 0.4816], ["Ga", 0.1667, 0.3333, 0.4816], ["Ga", 0.3333, 0.6667, 0.4816], ["Ga", 0.3333, 0.1667, 0.4816], ["Ga", 0.5, 0.5, 0.4816], ["Ga", 0.6667, 0.8333, 0.4816], ["Ga", 0.5, 0.0, 0.4816], ["Ga", 0.6667, 0.3333, 0.4816], ["Ga", 0.8333, 0.6667, 0.4816], ["Ga", 0.8333, 0.1667, 0.4816], ["N", 0.1667, 0.6667, 0.4681], ["N", 0.3333, 1.0, 0.4681], ["N", 0.1667, 0.1667, 0.4681], ["N", 0.3333, 0.5, 0.4681], ["N", 0.5, 0.8333, 0.4681], ["N", 0.5, 0.3333, 0.4681], ["N", 0.6667, 0.6667, 0.4681], ["N", 0.8333, 1.0, 0.4681], ["N", 0.6667, 0.1667, 0.4681], ["N", 0.8333, 0.5, 0.4681], ["N", 0.0, 0.8333, 0.4681], ["N", 1.0, 0.3333, 0.4681], ["Ga", 0.1667, 0.6667, 0.4269], ["Ga", 0.3333, 1.0, 0.4269], ["Ga", 0.1667, 0.1667, 0.4269], ["Ga", 0.3333, 0.5, 0.4269], ["Ga", 0.5, 0.8333, 0.4269], ["Ga", 0.5, 0.3333, 0.4269], ["Ga", 0.6667, 0.6667, 0.4269], ["Ga", 0.8333, 1.0, 0.4269], ["Ga", 0.6667, 0.1667, 0.4269], ["Ga", 0.8333, 0.5, 0.4269], ["Ga", 0.0, 0.8333, 0.4269], ["Ga", 1.0, 0.3333, 0.4269], ["N", 0.0, 0.5, 0.4134], ["N", 0.1667, 0.8333, 0.4134], ["N", 0.0, 0.0, 0.4134], ["N", 0.1667, 0.3333, 0.4134], ["N", 0.3333, 0.6667, 0.4134], ["N", 0.3333, 0.1667, 0.4134], ["N", 0.5, 0.5, 0.4134], ["N", 0.6667, 0.8333, 0.4134], ["N", 0.5, 0.0, 0.4134], ["N", 0.6667, 0.3333, 0.4134], ["N", 0.8333, 0.6667, 0.4134], ["N", 0.8333, 0.1667, 0.4134], ["Ga", 0.0, 0.5, 0.3722], ["Ga", 0.1667, 0.8333, 0.3722], ["Ga", 0.0, 0.0, 0.3722], ["Ga", 0.1667, 0.3333, 0.3722], ["Ga", 0.3333, 0.6667, 0.3722], ["Ga", 0.3333, 0.1667, 0.3722], ["Ga", 0.5, 0.5, 0.3722], ["Ga", 0.6667, 0.8333, 0.3722], ["Ga", 0.5, 0.0, 0.3722], ["Ga", 0.6667, 0.3333, 0.3722], ["Ga", 0.8333, 0.6667, 0.3722], ["Ga", 0.8333, 0.1667, 0.3722], ["N", 0.1667, 0.6667, 0.3587], ["N", 0.3333, 1.0, 0.3587], ["N", 0.1667, 0.1667, 0.3587], ["N", 0.3333, 0.5, 0.3587], ["N", 0.5, 0.8333, 0.3587], ["N", 0.5, 0.3333, 0.3587], ["N", 0.6667, 0.6667, 0.3587], ["N", 0.8333, 1.0, 0.3587], ["N", 0.6667, 0.1667, 0.3587], ["N", 0.8333, 0.5, 0.3587], ["N", 0.0, 0.8333, 0.3587], ["N", 1.0, 0.3333, 0.3587], ["H", 0.3333, 1.0, 0.3372], ["H", 0.1667, 0.1667, 0.3372], ["H", 0.3333, 0.5, 0.3372], ["H", 0.5, 0.8333, 0.3372], ["H", 0.6667, 0.6667, 0.3372], ["H", 0.6667, 0.1667, 0.3372], ["H", 0.8333, 0.5, 0.3372], ["H", 0.0, 0.8333, 0.3372], ["H", 1.0, 0.3333, 0.3372], ["Ga", 0.9967, 0.5003, 0.9999], ["Ga", 0.1645, 0.8349, 0.9997], ["Ga", 0.9988, 0.001, 1.0], ["Ga", 0.1648, 0.3351, 0.0012], ["Ga", 0.3316, 0.6679, 0.0003], ["Ga", 0.3308, 0.1659, 0.0006], ["Ga", 0.4983, 0.5023, 1.0], ["Ga", 0.6638, 0.8327, 0.9987], ["Ga", 0.4982, 0.0007, 0.9993], ["Ga", 0.6653, 0.3337, 0.9998], ["Ga", 0.8306, 0.6683, 0.9987], ["Ga", 0.8304, 0.1673, 0.0003], ["N", 0.1645, 0.6678, 0.0132], ["N", 0.3318, 0.9992, 0.0135], ["N", 0.165, 0.1674, 0.0138], ["N", 0.3323, 0.5019, 0.0138], ["N", 0.4987, 0.8347, 0.0132], ["N", 0.4988, 0.3351, 0.0132], ["N", 0.6656, 0.6678, 0.0131], ["N", 0.8305, 0.9995, 0.013], ["N", 0.6641, 0.1669, 0.0134], ["N", 0.8305, 0.5022, 0.0131], ["N", 0.9974, 0.8335, 0.0129], ["N", 0.9968, 0.3344, 0.0138], ["Ga", 0.1664, 0.6669, 0.0544], ["Ga", 0.3334, 0.9996, 0.0545], ["Ga", 0.1664, 0.1666, 0.0547], ["Ga", 0.3335, 0.5004, 0.0547], ["Ga", 0.5002, 0.8338, 0.0543], ["Ga", 0.5001, 0.3338, 0.0544], ["Ga", 0.6669, 0.6671, 0.0542], ["Ga", 0.8327, 0.9996, 0.0542], ["Ga", 0.6662, 0.1665, 0.0545], ["Ga", 0.8329, 0.5006, 0.0543], ["Ga", 0.9995, 0.8331, 0.0543], ["Ga", 0.9994, 0.3336, 0.0547], ["N", 0.0, 0.5, 0.0682], ["N", 0.1667, 0.8333, 0.0682], ["N", 0.0, 0.0, 0.0682], ["N", 0.1667, 0.3333, 0.0682], ["N", 0.3333, 0.6667, 0.0682], ["N", 0.3333, 0.1667, 0.0682], ["N", 0.5, 0.5, 0.0682], ["N", 0.6667, 0.8333, 0.0682], ["N", 0.5, 0.0, 0.0682], ["N", 0.6667, 0.3333, 0.0682], ["N", 0.8333, 0.6667, 0.0682], ["N", 0.8333, 0.1667, 0.0682], ["Ga", 0.0, 0.5, 0.1094], ["Ga", 0.1667, 0.8333, 0.1094], ["Ga", 0.0, 0.0, 0.1094], ["Ga", 0.1667, 0.3333, 0.1094], ["Ga", 0.3333, 0.6667, 0.1094], ["Ga", 0.3333, 0.1667, 0.1094], ["Ga", 0.5, 0.5, 0.1094], ["Ga", 0.6667, 0.8333, 0.1094], ["Ga", 0.5, 0.0, 0.1094], ["Ga", 0.6667, 0.3333, 0.1094], ["Ga", 0.8333, 0.6667, 0.1094], ["Ga", 0.8333, 0.1667, 0.1094], ["N", 0.1667, 0.6667, 0.1229], ["N", 0.3333, 1.0, 0.1229], ["N", 0.1667, 0.1667, 0.1229], ["N", 0.3333, 0.5, 0.1229], ["N", 0.5, 0.8333, 0.1229], ["N", 0.5, 0.3333, 0.1229], ["N", 0.6667, 0.6667, 0.1229], ["N", 0.8333, 1.0, 0.1229], ["N", 0.6667, 0.1667, 0.1229], ["N", 0.8333, 0.5, 0.1229], ["N", 0.0, 0.8333, 0.1229], ["N", 1.0, 0.3333, 0.1229], ["Ga", 0.1667, 0.6667, 0.1641], ["Ga", 0.3333, 1.0, 0.1641], ["Ga", 0.1667, 0.1667, 0.1641], ["Ga", 0.3333, 0.5, 0.1641], ["Ga", 0.5, 0.8333, 0.1641], ["Ga", 0.5, 0.3333, 0.1641], ["Ga", 0.6667, 0.6667, 0.1641], ["Ga", 0.8333, 1.0, 0.1641], ["Ga", 0.6667, 0.1667, 0.1641], ["Ga", 0.8333, 0.5, 0.1641], ["Ga", 0.0, 0.8333, 0.1641], ["Ga", 1.0, 0.3333, 0.1641], ["N", 0.0, 0.5, 0.1776], ["N", 0.1667, 0.8333, 0.1776], ["N", 0.0, 0.0, 0.1776], ["N", 0.1667, 0.3333, 0.1776], ["N", 0.3333, 0.6667, 0.1776], ["N", 0.3333, 0.1667, 0.1776], ["N", 0.5, 0.5, 0.1776], ["N", 0.6667, 0.8333, 0.1776], ["N", 0.5, 0.0, 0.1776], ["N", 0.6667, 0.3333, 0.1776], ["N", 0.8333, 0.6667, 0.1776], ["N", 0.8333, 0.1667, 0.1776], ["Ga", 0.0, 0.5, 0.2188], ["Ga", 0.1667, 0.8333, 0.2188], ["Ga", 0.0, 0.0, 0.2188], ["Ga", 0.1667, 0.3333, 0.2188], ["Ga", 0.3333, 0.6667, 0.2188], ["Ga", 0.3333, 0.1667, 0.2188], ["Ga", 0.5, 0.5, 0.2188], ["Ga", 0.6667, 0.8333, 0.2188], ["Ga", 0.5, 0.0, 0.2188], ["Ga", 0.6667, 0.3333, 0.2188], ["Ga", 0.8333, 0.6667, 0.2188], ["Ga", 0.8333, 0.1667, 0.2188], ["N", 0.1667, 0.6667, 0.2323], ["N", 0.3333, 1.0, 0.2323], ["N", 0.1667, 0.1667, 0.2323], ["N", 0.3333, 0.5, 0.2323], ["N", 0.5, 0.8333, 0.2323], ["N", 0.5, 0.3333, 0.2323], ["N", 0.6667, 0.6667, 0.2323], ["N", 0.8333, 1.0, 0.2323], ["N", 0.6667, 0.1667, 0.2323], ["N", 0.8333, 0.5, 0.2323], ["N", 0.0, 0.8333, 0.2323], ["N", 1.0, 0.3333, 0.2323], ["H", 0.3333, 1.0, 0.2538], ["H", 0.1667, 0.1667, 0.2538], ["H", 0.3333, 0.5, 0.2538], ["H", 0.5, 0.8333, 0.2538], ["H", 0.6667, 0.6667, 0.2538], ["H", 0.6667, 0.1667, 0.2538], ["H", 0.8333, 0.5, 0.2538], ["H", 0.0, 0.8333, 0.2538], ["H", 1.0, 0.3333, 0.2538], ["O", 0.4449, 0.7794, 0.8583], ["O", 0.0342, 0.7816, 0.7458], ["In", 0.4883, 0.8313, 0.7114], ["O", 0.1276, 0.4752, 0.7993], ["In", 0.832, 0.5033, 0.9355], ["In", 0.155, 0.8046, 0.8798], ["O", 0.4957, 0.2844, 0.8034], ["O", 0.9246, 0.6088, 0.7994], ["O", 0.2979, 0.0949, 0.7464], ["O", 0.6639, 0.9674, 0.6838], ["In", 0.855, 0.9948, 0.6949], ["In", 0.1589, 0.6607, 0.9376], ["O", 0.833, 0.1657, 0.6293], ["In", 0.6571, 0.6742, 0.931], ["Sc", 0.7232, 0.1377, 0.8269], ["O", 0.6521, 0.4877, 0.9143], ["In", 0.5071, 0.9705, 0.8765], ["Sc", 0.8473, 0.9892, 0.8801], ["O", 0.9033, 0.3051, 0.8458], ["In", 0.6286, 0.3262, 0.8825], ["Sc", 0.6799, 0.1654, 0.9355], ["Sc", 0.5228, 0.6892, 0.6546], ["Sc", 0.3459, 0.9099, 0.6575], ["O", 0.4667, 0.6544, 0.9125], ["O", 0.4888, 0.5024, 0.9607], ["Sc", 0.8484, 0.6811, 0.7696], ["O", 0.3844, 0.682, 0.7492], ["O", 0.7634, 0.547, 0.7377], ["O", 0.1849, 0.4214, 0.7245], ["In", 0.4574, 0.8809, 0.7782], ["In", 0.5165, 0.3382, 0.6547], ["O", 0.832, 0.1696, 0.961], ["O", 0.1436, 0.6113, 0.8611], ["Sc", 0.9989, 0.1746, 0.9435], ["O", 0.4983, 0.9871, 0.6286], ["O", 0.1606, 0.84, 0.9603], ["O", 0.1593, 0.3198, 0.6307], ["In", 0.797, 0.973, 0.769], ["Sc", 0.6021, 0.779, 0.837], ["O", 0.4534, 0.4502, 0.7522], ["O", 0.8672, 0.8216, 0.687], ["In", 0.3247, 0.0073, 0.9347], ["O", 0.1562, 0.3376, 0.9626], ["In", 0.6656, 0.1216, 0.6561], ["O", 0.8263, 0.6753, 0.9587], ["O", 0.1851, 0.9854, 0.6798], ["O", 0.3544, 0.2844, 0.6873], ["O", 0.5088, 0.1749, 0.9144], ["O", 0.1715, 0.3743, 0.8605], ["O", 0.1718, 0.5063, 0.9106], ["O", 0.909, 0.0952, 0.7339], ["O", 0.5316, 0.0487, 0.8053], ["O", 0.6358, 0.9959, 0.9111], ["O", 0.1838, 0.8381, 0.6302], ["Sc", 0.0447, 0.2948, 0.8243], ["Sc", 0.5536, 0.6484, 0.7695], ["In", 0.1653, 0.548, 0.7579], ["O", 0.8766, 0.1318, 0.8013], ["Sc", 0.4083, 0.1062, 0.8301], ["O", 0.3374, 0.161, 0.9623], ["Sc", 0.7245, 0.6516, 0.7081], ["O", 0.3267, 0.9545, 0.8587], ["In", 0.5028, 0.4296, 0.8304], ["O", 0.4963, 0.1315, 0.6727], ["O", 0.5032, 0.0014, 0.9599], ["O", 0.0011, 0.4779, 0.6299], ["O", 0.5682, 0.2406, 0.7284], ["O", 0.02, 0.0025, 0.631], ["In", 0.8231, 0.6469, 0.8335], ["O", 0.5358, 0.6329, 0.6964], ["O", 0.8117, 0.3401, 0.9067], ["In", 0.4821, 0.3298, 0.9388], ["O", 0.2177, 0.0422, 0.8102], ["O", 0.0054, 0.6819, 0.9126], ["O", 0.8559, 0.3143, 0.683], ["O", 0.2361, 0.7777, 0.7843], ["In", 0.3708, 0.4456, 0.7132], ["O", 0.9704, 0.1815, 0.9023], ["Sc", 0.3826, 0.1127, 0.707], ["O", 0.5953, 0.817, 0.7956], ["Sc", 0.0028, 0.3721, 0.8844], ["O", 0.0253, 0.1909, 0.6804], ["O", 0.392, 0.7547, 0.6684], ["O", 0.1618, 0.9885, 0.9055], ["Sc", 0.3211, 0.5884, 0.8726], ["O", 0.5995, 0.1693, 0.855], ["O", 0.6645, 0.6065, 0.7983], ["In", 0.7704, 0.3877, 0.7173], ["O", 0.6535, 0.82, 0.6293], ["O", 0.6785, 0.329, 0.631], ["O", 0.0, 0.011, 0.961], ["O", 0.0358, 0.7815, 0.8433], ["O", 0.3274, 0.6654, 0.961], ["O", 0.8025, 0.8201, 0.8467], ["In", 0.2134, 0.2109, 0.88], ["O", 0.6066, 0.9533, 0.7461], ["In", 0.9923, 0.8548, 0.9337], ["Sc", 0.9949, 0.3121, 0.6494], ["Sc", 0.3103, 0.4845, 0.9367], ["O", 0.0318, 0.0991, 0.8544], ["O", 0.0022, 0.6666, 0.6786], ["O", 0.684, 0.4734, 0.8523], ["Sc", 0.9873, 0.2856, 0.7172], ["O", 0.6915, 0.4725, 0.6825], ["O", 0.6672, 0.3296, 0.9606], ["O", 0.4982, 0.5083, 0.6335], ["O", 0.3962, 0.2543, 0.8582], ["In", 0.4761, 0.2786, 0.7622], ["O", 0.9394, 0.8947, 0.7853], ["O", 0.7033, 0.9888, 0.8536], ["Sc", 0.4983, 0.831, 0.9363], ["O", 0.9912, 0.5124, 0.9614], ["O", 0.3247, 0.8342, 0.9131], ["O", 0.8253, 0.8475, 0.9096], ["In", 0.1653, 0.9345, 0.7734], ["O", 0.9585, 0.4263, 0.7384], ["O", 0.3452, 0.1891, 0.6302], ["O", 0.4558, 0.5731, 0.843], ["O", 0.7225, 0.7582, 0.7457], ["O", 0.3156, 0.3316, 0.9146], ["O", 0.849, 0.659, 0.629], ["In", 0.0027, 0.8282, 0.6517], ["In", 0.8531, 0.5014, 0.6534], ["In", 0.0134, 0.951, 0.8267], ["O", 0.3375, 0.9012, 0.7069], ["In", 0.1803, 0.164, 0.6564], ["O", 0.6391, 0.8143, 0.9604], ["In", 0.1106, 0.646, 0.8192], ["In", 0.119, 0.8085, 0.708]]}, "definitions": "The barrier for holes is the channel's valence edge less the insulator's, and that for electrons is the insulator's conduction edge less the channel's. By our own rule, the glass's valence edge passes over one filled level for every 20 anions, which in oxides usually puts it 0.2 to 0.7 eV under the highest, and with nitrogen can put it further. Its conduction edge passes over up to as many empty levels that are spread over fewer than ten atoms.", "run_times": ["r²SCAN and HSE06 on the channel's crystal (4 atoms): 11 s on 16 vCPUs (Intel Xeon).", "melt, quench and vibrations of the glass with PET-MAD, 6 runs (115 atoms): 2,616 to 2,950 s each on 4 vCPUs (AMD EPYC).", "r²SCAN relaxation of the glass in the DFT code, 6 runs (115 atoms): 189 to 421 s each on 16 vCPUs (AMD EPYC, Intel Xeon).", "levels of the glass in the DFT code, once with HSE06 and twice with dielectric-dependent PBE0, 6 runs (115 atoms): 357 to 938 s each on 16 vCPUs (AMD EPYC, Intel Xeon).", "melt and quench of the insulator on the channel with PET-MAD, 10 runs (297 atoms): 809 to 1,800 s each on 16 vCPUs (AMD EPYC, Intel Xeon).", "r²SCAN relaxation of the stack in the DFT code, 10 runs (387 atoms): 400 to 753 s each on 16 vCPUs (AMD EPYC, Intel Xeon)."]}